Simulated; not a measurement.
{"material": "amorphous Ta₈₂Ba₁₂Ti₆ oxide", "family": "amorphous high-κ oxides", "design": {"base": "Ta", "second": "Ba", "second_percent": 12, "third": "Ti", "third_percent": 6, "fourth": null, "fourth_percent": 0, "nitrogen": 0}, "nominal_atomic_percent": {"Ba": 3.65, "O": 69.6, "Ta": 24.92, "Ti": 1.82}, "method": "One cell of this glass, which learned potentials quenched from the melt and DFT then relaxed. One cell's values scatter about the glass's. Springs kept the hot anions from pairing. So fast a quench leaves more disorder than a real glass has, and the composition may really crystallise or unmix. VASP then calculated the cells in r²SCAN+rVV10 at one k-point, without spin. A cell counts as relaxed if no force is over 0.15 eV/Å. A learned potential proposes how the ions follow a strain or a field, and directions in which it slides are pinned. That can leave one cell's modulus a fifth too high. The moduli are Voigt's averages, an upper bound. Neighbours are counted within 1.32 times the cation's usual distance to its three nearest anions, and their means are over the cations. The mean bond length averages each kind of bond's median. The formation energy is from the elements' crystals and molecules, whose runs had their own cutoff and k-meshes, with no correction. The electrons' responses are plain r²SCAN's. The spectrum is of independent electrons on a finer mesh, with the empty bands raised by HSE06's shift. Tauc's line is fitted where α is 30,000 to 200,000 per cm, and no gap is given where it ends well below the cells' lowest transitions. The index is at 633 nm, from ε∞ in a finite field, with that spectrum's dispersion.", "check_against_measurements": {"summary": "Against measurements on dense films and bulk glasses of oxides and oxynitrides, this method's mean error, and its root-mean-square error in a change, were: density 1% low and 5% (45 cases); Young's modulus 18% low and 21% (29 cases); index 1% high and 3% (34 cases); dielectric constant κ 3% low and 37% (76 cases); Tauc gap 13% low and 23% (31 cases, and 1 with no value). Over amorphous materials of all sorts, they were 1% high and 2% for 50 bond lengths, and 1% high and 13% for 53 coordination numbers. No formation energy or thermal conductivity was compared.", "properties": {"density": {"bar": "met", "least_change_taken_as_resolved": "12%"}, "Young's modulus": {"bar": "missed, with an error in a change of 21% (23% among films), against a bar of 11% and 64% for predicting no change", "least_change_taken_as_resolved": "26%"}, "refractive index": {"bar": "missed, with an error in a change of 4.1% among films, against a bar of 3.5% and 19% for predicting no change", "least_change_taken_as_resolved": "7%"}, "dielectric constant κ": {"bar": "missed, with an error in a change of 37% (45% among films), against a bar of 15% and 90% for predicting no change", "least_change_taken_as_resolved": "57%"}, "Tauc gap": {"bar": "missed, with an error in a change of 23%, against a bar of 9% and 39% for predicting no change", "least_change_taken_as_resolved": "26%"}, "mean bond length": {"bar": "missed, with an error in a change of 2.7% among films, against a bar of 2% and 22% for predicting no change", "least_change_taken_as_resolved": "4%"}, "mean coordination number": {"bar": "missed, with an error in a change of 13% (15% among films), against a bar of 10% and 69% for predicting no change", "least_change_taken_as_resolved": "17%"}}}, "atoms_in_the_cell": {"Ba": 3, "O": 72, "Ta": 26, "Ti": 2}, "density_g_per_cm3": 6.968, "youngs_modulus_gpa": 84.528, "mean_coordination": 5.903, "mean_bond_length_angstrom": 2.083, "formation_energy_ev_per_atom": -3.096, "static_dielectric_constant": 19.075, "refractive_index": 2.051, "tauc_gap_ev": 4.722, "bulk_modulus_gpa": 57.781, "shear_modulus_gpa": 33.645, "electronic_dielectric_constant": 4.038, "hse06_gap_between_levels_at_gamma_ev": 4.392, "failures": [], "structure_from_the_learned_potential": {"cubic_cell_side_angstrom": 11.563, "positions_angstrom": {"Ba": [[9.22, 1.369, 4.611], [7.369, 8.055, 4.554], [5.916, 4.779, 10.485]], "O": [[5.85, 2.387, 9.049], [9.913, 2.022, 1.313], [6.641, 5.39, 3.615], [8.469, 0.236, 6.944], [8.559, 1.786, 9.319], [9.174, 6.522, 3.368], [5.168, 3.165, 4.017], [3.751, 1.238, 7.454], [8.813, 4.18, 5.008], [10.842, 3.773, 8.48], [10.518, 11.32, 8.327], [1.797, 10.937, 7.808], [6.283, 2.11, 6.401], [0.524, 6.202, 7.809], [11.373, 6.141, 4.892], [10.477, 4.335, 2.61], [4.665, 6.965, 5.232], [7.578, 4.578, 8.691], [8.85, 2.727, 7.084], [2.126, 8.372, 9.333], [4.676, 0.591, 4.665], [10.14, 6.265, 9.831], [6.687, 5.422, 6.177], [7.353, 11.068, 3.842], [0.976, 1.35, 0.749], [3.187, 9.155, 6.424], [8.611, 9.96, 9.041], [3.3, 6.215, 0.474], [1.139, 6.318, 10.492], [4.66, 4.007, 1.358], [1.347, 8.827, 0.7], [9.52, 8.282, 5.848], [4.343, 4.059, 6.222], [2.477, 2.202, 5.563], [7.513, 9.543, 6.756], [0.536, 10.768, 2.663], [7.941, 5.075, 1.305], [3.955, 8.606, 11.222], [3.08, 1.996, 10.209], [7.089, 2.6, 0.387], [7.44, 7.736, 8.714], [0.874, 3.804, 10.555], [5.396, 1.133, 2.194], [10.765, 1.534, 10.203], [0.023, 1.896, 3.605], [1.454, 11.287, 5.277], [5.28, 0.537, 11.029], [5.645, 10.113, 1.65], [10.424, 10.569, 5.416], [3.792, 10.783, 9.562], [10.0, 9.088, 10.873], [7.697, 2.925, 2.926], [2.213, 8.91, 3.896], [9.494, 3.901, 11.004], [10.332, 8.44, 8.107], [1.742, 3.598, 1.897], [11.3, 1.577, 6.495], [1.386, 6.168, 2.454], [3.103, 10.95, 0.836], [0.381, 10.873, 10.836], [9.485, 5.973, 7.08], [10.592, 6.535, 1.101], [1.015, 1.778, 8.529], [5.054, 9.466, 4.193], [11.166, 8.415, 3.338], [8.888, 0.135, 11.325], [4.877, 8.855, 8.18], [6.184, 11.485, 8.362], [0.575, 8.572, 5.964], [8.108, 6.983, 11.04], [3.731, 5.33, 3.558], [6.312, 9.664, 10.425]], "Ta": [[4.886, 10.273, 11.518], [5.942, 2.858, 2.191], [0.556, 9.811, 4.465], [11.539, 2.763, 2.099], [10.115, 10.888, 10.177], [1.163, 2.049, 10.457], [5.181, 5.154, 4.934], [5.645, 11.098, 3.356], [10.99, 7.121, 6.463], [4.409, 2.154, 5.725], [1.567, 0.977, 6.693], [8.22, 4.651, 6.995], [8.793, 2.124, 11.342], [3.005, 9.594, 8.27], [10.432, 2.006, 8.199], [9.425, 9.95, 6.956], [2.285, 7.659, 11.169], [4.531, 1.099, 9.374], [6.577, 9.452, 8.517], [2.904, 5.061, 1.951], [7.298, 1.431, 7.831], [8.453, 4.75, 3.299], [9.267, 5.669, 0.157], [9.117, 7.959, 9.609], [1.289, 10.798, 0.968], [11.157, 6.618, 3.009]], "Ti": [[0.114, 5.339, 9.32], [3.671, 8.508, 4.874]]}}, "structure_relaxed_by_dft": {"cubic_cell_side_angstrom": 11.49, "positions_angstrom": {"Ba": [[9.153, 1.335, 4.565], [7.337, 8.066, 4.418], [5.851, 5.094, 10.47]], "O": [[5.82, 2.358, 8.954], [9.839, 1.965, 1.366], [6.63, 5.409, 3.62], [8.435, 0.211, 6.904], [8.492, 1.715, 9.27], [9.127, 6.511, 3.33], [5.112, 3.187, 3.973], [3.692, 1.232, 7.386], [8.804, 4.191, 5.011], [10.731, 3.721, 8.433], [10.458, 11.219, 8.29], [1.752, 10.865, 7.772], [6.234, 2.092, 6.314], [0.563, 6.122, 7.757], [11.35, 6.092, 4.831], [10.404, 4.348, 2.534], [4.652, 6.957, 5.26], [7.56, 4.564, 8.71], [8.743, 2.686, 7.051], [2.051, 8.288, 9.288], [4.614, 0.587, 4.608], [10.057, 6.186, 9.772], [6.642, 5.359, 6.177], [7.315, 10.99, 3.834], [0.959, 1.345, 0.793], [3.22, 9.227, 6.346], [8.541, 9.863, 8.988], [3.332, 6.138, 0.365], [1.078, 6.24, 10.475], [4.65, 4.027, 1.314], [1.318, 8.778, 0.75], [9.479, 8.217, 5.791], [4.288, 4.067, 6.194], [2.434, 2.241, 5.503], [7.451, 9.451, 6.699], [0.517, 10.755, 2.678], [7.86, 5.039, 1.298], [3.902, 8.544, 11.18], [3.055, 1.947, 10.162], [7.051, 2.578, 0.396], [7.37, 7.628, 8.639], [0.869, 3.754, 10.499], [5.344, 1.139, 2.146], [10.668, 1.496, 10.173], [0.039, 1.95, 3.646], [1.498, 11.23, 5.229], [5.278, 0.519, 10.938], [5.69, 10.013, 1.627], [10.381, 10.508, 5.377], [3.754, 10.687, 9.505], [9.956, 8.99, 10.821], [7.637, 2.912, 2.955], [2.188, 8.835, 3.835], [9.493, 3.835, 10.974], [10.282, 8.373, 8.054], [1.758, 3.582, 1.902], [11.201, 1.553, 6.44], [1.394, 6.197, 2.328], [3.124, 10.884, 0.886], [0.419, 10.83, 10.773], [9.445, 5.949, 7.069], [10.517, 6.567, 1.065], [0.973, 1.74, 8.488], [5.007, 9.398, 4.112], [11.075, 8.411, 3.303], [8.824, 0.082, 11.311], [4.8, 8.7, 8.153], [6.102, 11.374, 8.275], [0.617, 8.519, 5.954], [8.035, 6.924, 10.983], [3.737, 5.399, 3.496], [6.287, 9.543, 10.351]], "Ta": [[4.878, 10.19, 11.445], [5.93, 2.855, 2.112], [0.558, 9.764, 4.441], [11.481, 2.744, 2.1], [10.054, 10.786, 10.142], [1.15, 1.993, 10.413], [5.145, 5.155, 4.908], [5.611, 11.038, 3.31], [10.951, 7.059, 6.416], [4.357, 2.182, 5.632], [1.56, 0.987, 6.644], [8.175, 4.622, 6.997], [8.762, 2.071, 11.285], [2.949, 9.512, 8.218], [10.337, 1.939, 8.148], [9.364, 9.871, 6.914], [2.225, 7.596, 11.116], [4.494, 1.074, 9.286], [6.498, 9.348, 8.435], [2.909, 5.054, 1.897], [7.211, 1.418, 7.771], [8.421, 4.726, 3.292], [9.226, 5.612, 0.164], [9.044, 7.88, 9.543], [1.301, 10.726, 0.996], [11.098, 6.613, 2.962]], "Ti": [[0.108, 5.264, 9.253], [3.639, 8.466, 4.831]]}}, "run_times": ["melt and quench on the learned potential PET-MAD-S 1.6 (with VASP's single points, to correct its pressure), 6 runs (96 to 103 atoms): 9,312 to 13,290 s each on 4 vCPUs (AMD EPYC).", "r²SCAN+rVV10 relaxation in VASP, 6 runs (96 to 103 atoms): 699 to 1,979 s each on 16 vCPUs (AMD EPYC, Intel Xeon).", "r²SCAN response to a field in VASP, 4 runs (98 to 103 atoms): 1,443 to 3,608 s each on 16 vCPUs (AMD EPYC, Intel Xeon).", "r²SCAN+rVV10 force constants in VASP, 4 runs (98 to 103 atoms): 608 to 1,206 s each on 16 vCPUs (AMD EPYC, Intel Xeon).", "r²SCAN+rVV10 elastic constants in VASP, 5 runs (96 to 103 atoms): 1,390 to 2,085 s each on 16 vCPUs (AMD EPYC).", "HSE06 levels in VASP, 4 runs (98 to 103 atoms): 268 to 348 s each on 16 vCPUs (AMD EPYC, Intel Xeon).", "r²SCAN optical spectrum in VASP, 4 runs (98 to 103 atoms): 741 to 1,877 s each on 16 vCPUs (AMD EPYC).", "r²SCAN+rVV10 elastic constants in VASP, with no result: 984 s on 16 vCPUs (Intel Xeon)."]}